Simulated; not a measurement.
{"formula": "Nb3Cr2Ru", "space_group": "P4/mmm", "property": "optical response and colour of a metal", "method": {"name": "r²SCAN", "program": "dft", "known_error": "In our tests on 21 metals, its reflectance near 633 nm missed the measured one by 4 percentage points in the median, but by 19 to 28 in copper, TiN and AuAl₂, and in an earlier test by 38 in VN."}, "notes": ["The spectrum is that of independent particles, without local fields or spin–orbit coupling. The free electrons' damping isn't calculated, but taken as 0.1 eV. The transitions between bands are smeared by 0.1 eV, and their lifetimes, which would smooth peaks and dips, are left out.", "A reflectance is a flat surface's at normal incidence, and the colour is that of its mirror reflection in daylight. They and ε are means over polarisations. The film is free-standing and has that mean ε, and the sunlight is AM1.5G. The sphere is far smaller than the wavelength, and a value for a range is a mean over photon energy.", "These are the figures of the magnetic order that is given, and can change much with that order. The plasma energy and colour can be far off if the moments are false.", "The lowest plasmon is taken as the first energy at which ε₁ rises through zero with an ε₂ under 2, or under 5 if that zero is sharp. The strongest peak of energy loss can lie far higher. Over 8 eV ε₁ often grazes zero, so the plasmon can be many eV wide, and another zero could have counted. Its energy hasn't been tested against measurement.", "The remaining notes are on the crystal's structure and ground state.", "r²SCAN puts the magnetic metals Cr, Fe and Co too low in energy beside many of their compounds, so one that has been made can seem unstable, most of all where that element is among its competing phases.", "r²SCAN can give a metal moments that are too large, or that the real one lacks, and can choose the wrong order."], "structure": {"cell": {"a": 3.111, "c": 9.38}, "sites": [["Nb", "1a", 0, 0, 0], ["Nb", "2g", 0, 0, 0.3262], ["Cr", "2h", 0.5, 0.5, 0.1667], ["Ru", "1d", 0.5, 0.5, 0.5]], "relaxed_in": "r²SCAN", "starting_structure": "a guess, made by putting other elements into a known structure and scaling its cell"}, "values": {"unscreened_plasma_energy_of_free_electrons_eV": 5.17, "least_unscreened_plasma_energy_over_polarisations_eV": 4.56, "polarisation_of_plasmon_and_onset": "across c", "lowest_plasmon_eV": 10.95, "interband_onset_eV": null, "reflectance_percent": {"450 nm": 59, "550 nm": 61, "633 nm": 60, "650 nm": 59}, "permittivity_at_633_nm": {"ε1": 10, "ε2": 37}, "interband_ε2": {"0.5 eV": 59, "0.75 eV": 30, "1 eV": 29, "1.25 eV": 33, "1.5 eV": 34, "2 eV": 37, "3 eV": 26, "5 eV": 17}, "colour_CIELAB": {"L*": 82, "a*": -1, "b*": 1, "C*": 2}, "sunlight_absorbed_by_an_opaque_piece_percent": 39, "daylight_through_a_10_nm_film_percent": 11, "width_of_hyperbolic_range_eV": 0.0, "absorption_of_a_small_sphere_in_water_um2_per_um3": {"400 to 700 nm": 8.2, "700 to 1350 nm": 3.7}, "mean_interband_ε2_from_800_to_2500_nm": 34}, "ground_state": {"method": "r²SCAN", "program": "dft", "energy_above_hull_meV_per_atom": 111, "magnetic_order": "ferromagnetic"}, "notes_on_the_results": {"notes": ["The free electrons' plasma energy is 5.17 eV (5.4 across c and 4.6 along c). The plasmon is given for light polarised across c, where the crystal conducts best. That polarisation's ε₁ first rises through zero at 0.98 eV, but with an ε₂ of 28 that is too damped to count as a plasmon. The lowest zero that is sharp, or has little loss, is the plasmon at 10.95 eV.", "Up to 8 eV, the mean ε₂ of the transitions between bands has a local peak of 38 at 2.0 eV. For light polarised across c, the ε₂ of the transitions between bands is already over 1 at 0.3 eV, the lowest energy that is looked at, so no onset is given. A clear window, in which it stays under 1 just above the plasmon, is looked for only where the plasmon lies under 5 eV.", "The absorption of a small sphere of it in water has no strong, clear peak between 0.5 and 5 eV, but rises to 27 μm² per μm³ by 5 eV. The sphere's plasmon needs ε₁ near −3.5 and a small ε₂.", "From 2.50 eV to 3.20 eV, ε₁ is negative for one polarisation and positive for another, and that is the widest of several such stretches. But to count as hyperbolic it has to be larger in size than ε₂ in both, and no such range is 0.05 eV wide. Within that stretch it comes nearest at 3.06 eV, where ε is −1.3 + 26i across c and 1.4 + 26i along c."]}, "run_times": {"this_property": ["r²SCAN single point with independent-particle optics (6 atoms, 968 k-points, 484-point k-mesh for the optics, 102 bands, k·p interpolation between the k-points, spin-polarised): 1.7 min on 4 vCPUs (AMD EPYC)."]}}